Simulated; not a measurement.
{"step": "Co(PF3)* → Co* + PF3*", "face": "CoAl(110)", "about": "Part of a network of reactions for the thermal atomic layer deposition of CoAl on itself. The slab was cut from the crystal at rev-vdW-DF2's lattice (a = 2.839 Å), and is 6.2 Å thick, with its lowest 50% of atoms held and Al and Co outermost. It's the face that NiAl and RhAl have lowest in rev-vdW-DF2, and its surface energy is 5% above that of CoAl's own lowest, (210), at the middle of the film's range of chemical potentials. In rev-vdW-DF2's tests of this slab with Cl, CO and an adatom, a finer k-mesh than the energies' moved an energy of adsorption by up to 0.02 eV (0.8%), a wider cell (where the site was the same) by 0.006 eV (0.3%), and more held layers by 0.04 eV (1.9%), where the percentages are of those energies' mean size. The clean slab has no moment in rev-vdW-DF2, but r²SCAN+rVV10 has a magnetic state that is 41 meV an atom lower, which isn't used.", "method": "Plane-wave PAW DFT in our DFT code. rev-vdW-DF2 made the structures and vibrations, from starts that learned potentials proposed, and r²SCAN+rVV10, optB88-vdW and RPBE are single points on those structures. optB88-vdW is close kin to rev-vdW-DF2, so their agreement shows little, and RPBE has no dispersion, so it binds large fragments too weakly. A star marks what is adsorbed. Each fragment is alone in its cell on a clean face, where a film that grows is crowded and rough. Energies are electronic, with no zero-point energy unless they say so. The slab is Al32Co32, with its lowest 32 atoms held, in a cell of 0.91 nm² by 22.5 Å, with a dipole correction. Its k-mesh is 2×2 shifted for structures and 3×3 shifted for energies, which are extrapolated from a Gaussian smearing of 0.2 eV. Each energy had a search for lower electronic states. rev-vdW-DF2's also tested for a magnet, and the other methods have spin only where it found one. Wavenumbers are with the slab held still, so by the reduced mass the stretch of a bond to one of its atoms is too low, by up to about half where that atom is much the lighter. Reactants and products are each at their lowest found, and apart, from runs that aren't among those timed here. Atoms count as bonded within 1.22 times the sum of their covalent radii plus 0.1 Å, and hollows of different stacking aren't told apart.", "search": "The learned potential PET-MAD began 36 scans and 80 guesses with the bonds half made, and refined the lowest, which it also tried at 24 other places. Another learned potential climbed from 32 copies of the lowest tops. DFT tried 2 of the lowest paths, and a lower one may exist. Moves between sites and conformers are taken to be faster than the step. One calculator jumped between all these structures, which is the likely cause of any warning on its trajectory's energy.", "known_errors": ["Against 15 barriers of small molecules on Ru, Rh, Ir and NiAl, derived from measurements (three are those of functionals that match molecular beams, one of them RPBE), the mean absolute error was 0.41 eV (46% of the mean size) in rev-vdW-DF2, 0.50 (55%) in r²SCAN+rVV10, 0.35 (39%) in optB88-vdW and 0.16 (18%) in RPBE. On average rev-vdW-DF2 put the 7 from the gas 0.56 eV (77%) too low, the 5 splittings on the surface 0.29 eV (31%) too low and the 3 recombinations 0.28 eV (22%) too high. In rev-vdW-DF2, 29 differences between them of over 0.2 eV (0.87 on average) were 58% off, and 86% had the right sign. So rev-vdW-DF2 missed our pass mark (0.2 eV and 25%, with differences under 50% off and 85% right in sign). RPBE met it. Trends between faces are barely tested. No measured case had a halogen, a precursor or a large ligand, or was on Mo or a silicide.", "In all 26 whole reactions that were checked against tabulated enthalpies (of metal halides, carbonyls and RuO₄), all four methods put the way from the gaseous precursor to the film too far uphill, by a mean 1.6 to 1.9 eV a molecule (47% to 57% of the mean size). Their spread doesn't show this error, and how it's shared among the steps is unknown.", "A random 162 steps were searched again on PET-MAD alone, about three times as hard and from another seed. In rev-vdW-DF2 its top was over 0.1 eV lower (about 14% of a typical barrier) in 24, and that much higher in 11. Only 10 of the lower ones were converged saddles that lead to the products, and those were at most 0.5 eV lower.", "As a test of the program alone, VASP made r²SCAN+rVV10 single points on the same structures for 1099 steps of smaller fragments without spin. Its barriers differed from our DFT code's by a mean 0.004 eV (0.6% of their mean size), and by at most 0.03."], "outcome": "The top is a saddle that was converged on DFT's forces, with a negative curvature along its mode. DFT relaxations from its two sides gave the structures before and after it. Those could stop at 0.05 eV/Å, so either may be a shelf and no true minimum. The saddle's mode hardly changes the reacting Co–F distance, so it's mainly another motion, such as a turn, a slide or an approach to the slab.", "top_above_the_reactants_eV": {"optB88-vdW": -0.04, "RPBE": -0.13}, "reaction_energy_eV": {"rev-vdW-DF2": -0.66, "optB88-vdW": -0.66, "RPBE": -0.8, "signs": "agree"}, "rates": {"about": "By transition-state theory, at kT/h over the highest in free energy of the top and the two sides, with no tunnelling, diffusion or count of equivalent paths. Where two fragments meet, a constant is per site, and is to be multiplied by both coverages. The adsorbate's atoms vibrate harmonically on a rigid slab, with imaginary modes and those under 50 cm⁻¹ raised to that, which understates the entropy of what is loosely bound.", "°C": [200, 300, 400], "forward": {"rev-vdW-DF2_zero_point_change_to_the_top_eV": 0.0, "rev-vdW-DF2_prefactor_over_the_top_at_300_°C_per_s": "1.7e+12", "log10_rate_constant_per_s": {"rev-vdW-DF2": [12.2, 12.2, 12.2], "r²SCAN+rVV10": [12.3, 12.3, 12.3], "optB88-vdW": [12.6, 12.6, 12.5], "RPBE": [13.0, 13.1, 13.1], "range": [0.8, 0.9, 0.9], "range_without_RPBE": [0.4, 0.4, 0.3]}}, "backward": {"rev-vdW-DF2_zero_point_change_to_the_top_eV": -0.02, "rev-vdW-DF2_prefactor_over_the_top_at_300_°C_per_s": "1.6e+12", "log10_rate_constant_per_s": {"rev-vdW-DF2": [5.3, 6.5, 7.4], "r²SCAN+rVV10": [5.5, 6.7, 7.5], "optB88-vdW": [5.7, 6.9, 7.7], "RPBE": [4.6, 6.2, 7.3], "range": [1.1, 0.7, 0.4], "range_without_RPBE": [0.4, 0.4, 0.3]}}}, "in_rev-vdW-DF2": {"apart": {"Co(PF3)*": "Co to 2 Al and 2 Co; P to 1 Co", "Co*": "Co to 2 Al and 2 Co", "PF3*": "P to 1 Co"}, "along_the_path": {"before": {"eV_against_the_top_on_the_structures_mesh": 0.0, "parting_Co1–F4_Å": 2.19, "bonded": "Co to 2 Al and 1 Co; P to 1 Co"}, "top": {"eV_against_the_top_on_the_structures_mesh": 0.0, "parting_Co1–F4_Å": 2.19, "bonded": "Co to 2 Al and 1 Co; P to 1 Co"}, "after": {"eV_against_the_top_on_the_structures_mesh": -0.63, "parting_Co1–F4_Å": 3.23, "bonded": "Co to 2 Al and 2 Co; P to 1 Co"}}, "at_the_top": {"bonds_to_the_slab_Å": {"Co1–Co(s)": [2.14], "Co1–Al(s)": [2.42, 2.57], "P3–Co(s)": [2.03]}, "own_bonds_Å": {"F2–P3": 1.59, "Co1–F4": 2.19, "P3–F4": 1.68, "P3–F5": 1.59}, "bader_charge_e": -0.52, "bader_charges_e": {"Co1": -0.22, "F2": -0.81, "P3": 2.11, "F4": -0.8, "F5": -0.81}, "work_function_eV": {"clean": 5.0, "with_it": 4.85}, "d_band_centre_of_the_bonded_atoms_when_clean_eV": -0.72, "moment_of_the_cell_μB": 2.71, "largest_move_of_a_slab_atom_Å": 0.19, "wavenumbers_cm-1": "28 45 61 83 130 200 212 221 237 336 357 490 585 783 798", "structure_Å": "Co1 0.00 0.00 1.65; F2 -2.09 3.30 2.87; P3 -2.48 2.02 2.01; F4 -1.48 1.02 2.91; F5 -3.76 1.63 2.88; Al(s) 0.04 1.95 -0.01; Al(s) -1.66 -0.36 -0.08; Co(s) 0.91 -0.39 -0.24; Co(s) -2.46 2.00 -0.01"}}, "notes": ["In optB88-vdW, RPBE the top lies below the reactants or the products, so the barrier is only the rise to the higher of those."], "doubts": ["Some of these results are doubtful; see the notes after them."], "notes_on_the_results": {"doubts": ["Co(PF3)* has a moment, but r²SCAN+rVV10 would make the whole slab a magnet. So that method ran without spin, and its energy includes rev-vdW-DF2's change with spin, of -0.38 eV.", "Co* has a moment, but r²SCAN+rVV10 would make the whole slab a magnet. So that method ran without spin, and its energy includes rev-vdW-DF2's change with spin, of -0.68 eV.", "Co* has a moment in RPBE that differs from rev-vdW-DF2's by over 2 μB, so that energy may include the slab's own magnetism.", "Co* had the program's warning on its electronic state: unconfirmed state.", "On a rigid slab the saddle has no imaginary mode, so its lowest one is left out of the rates.", "The top has a moment, but r²SCAN+rVV10 would make the whole slab a magnet. So that method ran without spin, and its energy includes rev-vdW-DF2's change with spin, of -0.61 eV."]}, "run_times": ["a search for a fragment's poses with the learned potential PET-MAD (69 atoms): 495 s on 16 vCPUs (AMD EPYC).", "a search for a step's saddles with the learned potential PET-MAD (69 atoms): 2,831 s on 16 vCPUs (Intel Xeon).", "rev-vdW-DF2 search for a saddle and its ends in our DFT code, with the learned potential PET-MAD choosing the steps, 2 runs (69 atoms): 516 to 3,575 s each on 16 vCPUs (AMD EPYC, Intel Xeon).", "rev-vdW-DF2 relaxation of a slab in our DFT code (64 atoms): 17 s on 16 vCPUs (AMD EPYC).", "rev-vdW-DF2 single point on a slab in our DFT code, with a search for lower electronic states, 4 runs (64 to 69 atoms): 11 to 566 s each on 16 vCPUs (AMD EPYC).", "r²SCAN+rVV10 single point on a slab in our DFT code, with a search for lower electronic states, 2 runs (64 to 69 atoms): 62 to 175 s each on 16 vCPUs (AMD EPYC, Intel Xeon).", "optB88-vdW single point on a slab in our DFT code, with a search for lower electronic states, 2 runs (64 to 69 atoms): 23 to 308 s each on 16 vCPUs (AMD EPYC).", "RPBE single point on a slab in our DFT code, with a search for lower electronic states, 2 runs (64 to 69 atoms): 15 to 356 s each on 16 vCPUs (AMD EPYC, Intel Xeon).", "searches for saddles and their ends with a learned potential, and not DFT (69 atoms): 17 s on one shared H100.", "rev-vdW-DF2 force constants of an adsorbate by finite differences in our DFT code (69 atoms): 1,277 s on 16 vCPUs (Intel Xeon)."]}